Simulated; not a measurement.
{"material": "amorphous SiO₂/largely crystalline HfO₂ with an oxide layer of 50% La and 50% Ta", "family": "dipole layers between amorphous silica and largely crystalline hafnia", "design": {"dopant": "La", "codopant": "Ta", "share": 50}, "added_cations_1e14_per_cm2": {"La": 3.63, "Ta": 3.63}, "method": "Learned potentials made this structure. NEP89 quenched the two films, and PET-MAD relaxed them, and then, with every mass set to 25 u, melted the middle of the stack at 5000 K, held it at 3200 K for 4.5 ps, cooled it to 1400 K in 9 ps and then to 100 K, and relaxed it. r²SCAN at 500 eV (PAW, Γ point, dipole correction) then relaxed it for up to 12 steps, towards 0.12 eV/Å. Atoms tagged 0 stayed where the potentials put them, and those tagged 2 moved as one body. The undoped stacks' and crystalline oxides' values were calculated beforehand in the DFT code, with the same PAW files. A threshold shift is the vacuum step of a blank, which is the same stack with a layer of HfO₂, less this stack's.", "check_against_measurements": "This method missed its check: for six elements, differences between mean shifts were 0.32 V off, where 0.25 was allowed and predicting no change gives 0.44. That supports a large change's direction, and not its size. The other quantities are unchecked.", "limits": "There is no silicon channel, gate metal or fixed charge, and the layer was put at the interface by hand. The potentials have no explicit long-range electrostatics. PET-MAD's energies favour large dipoles more than r²SCAN's do, so it probably exaggerates differences between layers. The slab's free faces can set its gap. The melt's height is fixed by an assumed volume for each oxide, which the added thickness mostly repeats.", "note": "This is one small glass. Its step scatters from glass to glass by 0.6 to 1.2 V, depending on the layer, so only the mean of many is a prediction. A state's shares are as the DFT code divides it among the atoms, and another division would give other shares.", "zero_of_the_shifts": "The blank only adds HfO₂ to HfO₂, which should shift nothing, yet its vacuum step lies 0.26 ± 0.05 V from that of the stack with no layer, for an unknown cause. So the zero of these shifts is unsure by about that much, and those from the blank were mostly more negative than the measured ones.", "threshold_shift_of_all_cells_V": {"mean": -0.384, "standard_error": 0.066, "cells": 128, "mean_from_the_stack_with_no_layer": -0.119}, "r2SCAN": {"vacuum_step_hafnia_less_silica_eV": -1.448, "slab_gap_eV": 3.983, "highest_filled_state_shares": {"O": 0.94, "Si": 0.01, "Hf": 0.02, "Ta": 0.03, "La": 0.01}, "lowest_empty_state_shares": {"O": 0.4, "Si": 0.0, "Hf": 0.6, "Ta": 0.0, "La": 0.0}, "threshold_shift_V": 0.45, "largest_force_left_eV_per_angstrom": 0.057, "dopants": {"La": {"effective_coordination_number": 5.37, "oxygen_bond_angstrom": 2.447, "share_of_its_oxygens_on_Si": 0.5, "share_of_its_oxygens_on_Hf": 0.22}, "Ta": {"effective_coordination_number": 4.93, "oxygen_bond_angstrom": 1.945, "share_of_its_oxygens_on_Si": 0.11, "share_of_its_oxygens_on_Hf": 0.44}}, "Si_O_Si_bridges": 43, "oxygens_on_one_Si": 10, "O_O_bonds": 0}, "structure_from_the_learned_potentials": {"cell_angstrom": [10.5, 10.5, 30.0], "elements": "O O Si Si Si Si O Si O O O Si O O O O O O O O Si Si Si Si O O O O O O O Si O O O O O O Si O Si O O O Si Si Si Si O O Si Si Si O O O Si O O O O O O Si Si Si O O O O O O Hf O O O Hf O Hf O O Hf Hf O Hf O O O O Hf O Hf Hf O O O O O O O O O O O O O O O O Hf O O Hf Hf O Hf O O O O Hf Hf Hf O Hf Hf Hf Hf O O O O O O Hf O O O O Hf Hf O O Hf Ta O La O O Ta O O O O O O O O O O Ta O La La Ta La O O", "tags": "010000111110011101010010010000100010011011011011111011111011000100110000112111222221222122211122112221212111111212222112121212211211222112112121111111111111111111111111", "positions_angstrom": [[1.488, 1.186, 7.089], [3.307, 1.33, 10.006], [5.208, 3.607, 6.434], [2.001, 6.512, 8.654], [0.108, 1.765, 7.784], [2.524, 10.424, 6.864], [2.088, 4.081, 17.222], [8.319, 1.654, 11.959], [1.66, 3.58, 14.295], [1.803, 0.952, 14.212], [6.929, 2.576, 12.193], [10.142, 4.735, 8.084], [2.964, 9.984, 8.382], [9.668, 8.955, 10.602], [4.695, 9.557, 10.294], [8.31, 0.871, 13.342], [0.076, 7.246, 5.29], [1.766, 2.227, 11.858], [6.92, 10.474, 6.302], [2.323, 10.0, 17.202], [5.449, 0.636, 6.636], [6.545, 5.991, 6.575], [4.479, 5.901, 11.612], [3.738, 6.014, 6.298], [5.057, 3.62, 8.05], [6.609, 3.933, 10.137], [7.717, 6.801, 5.819], [5.443, 2.107, 5.957], [2.614, 6.814, 5.466], [1.752, 9.341, 5.932], [2.143, 6.974, 10.155], [5.653, 4.68, 9.113], [9.348, 0.839, 7.275], [1.266, 7.563, 7.658], [7.082, 8.705, 10.868], [9.539, 5.99, 7.263], [3.376, 6.123, 7.883], [2.948, 5.802, 12.258], [9.538, 4.342, 11.095], [9.103, 8.836, 6.405], [5.589, 8.902, 11.476], [0.599, 1.69, 9.39], [10.342, 3.314, 7.304], [9.479, 2.769, 11.567], [6.806, 4.13, 11.735], [9.23, 7.217, 6.219], [1.74, 1.254, 10.535], [0.332, 9.21, 11.728], [4.53, 5.385, 10.08], [9.322, 4.442, 9.477], [2.3, 2.313, 13.412], [4.172, 0.146, 9.261], [1.557, 6.346, 11.538], [8.215, 4.947, 11.869], [0.378, 5.225, 11.504], [3.681, 7.06, 15.834], [4.46, 7.276, 17.258], [7.96, 9.428, 8.499], [1.42, 10.222, 11.025], [8.174, 0.646, 10.657], [6.523, 4.466, 6.008], [3.907, 4.44, 5.87], [3.986, 0.092, 6.116], [8.225, 9.586, 10.133], [1.427, 7.761, 6.042], [8.323, 10.082, 7.073], [5.547, 4.934, 12.406], [0.688, 8.328, 15.49], [5.176, 6.732, 6.108], [1.083, 5.178, 8.694], [6.45, 5.825, 8.226], [5.37, 0.556, 8.255], [7.384, 1.676, 20.538], [9.436, 9.18, 17.125], [7.495, 4.258, 22.888], [3.445, 7.577, 18.568], [5.928, 9.496, 19.01], [9.282, 5.751, 20.962], [7.496, 8.039, 24.267], [0.5, 6.792, 22.685], [3.996, 4.264, 22.897], [5.746, 5.374, 23.171], [3.994, 8.042, 24.272], [6.595, 3.56, 17.471], [5.746, 0.13, 23.179], [0.496, 4.263, 22.897], [9.245, 1.493, 24.66], [5.489, 2.687, 20.101], [2.245, 1.498, 24.667], [3.995, 2.794, 24.291], [5.746, 1.495, 24.657], [0.5, 7.054, 20.584], [7.493, 7.107, 20.6], [2.514, 2.583, 20.053], [2.246, 9.19, 24.704], [2.246, 3.942, 24.71], [3.926, 4.971, 19.41], [7.5, 0.423, 18.953], [9.242, 3.938, 24.709], [0.498, 9.517, 22.887], [3.988, 1.545, 22.704], [5.419, 8.592, 17.329], [2.244, 6.748, 24.65], [4.928, 7.432, 11.807], [7.494, 1.54, 22.702], [7.91, 3.425, 19.852], [0.156, 3.408, 19.77], [5.765, 5.633, 21.058], [7.409, 5.804, 19.133], [5.921, 4.472, 19.129], [0.559, 0.286, 19.126], [3.984, 6.793, 22.686], [9.251, 9.641, 19.071], [0.498, 8.04, 24.272], [5.748, 9.186, 24.699], [2.246, 0.136, 23.185], [7.496, 9.513, 22.881], [5.534, 8.078, 20.413], [1.083, 7.756, 12.214], [3.994, 9.517, 22.887], [2.242, 9.501, 19.197], [0.495, 2.793, 24.292], [4.053, 1.402, 20.605], [9.247, 6.743, 24.639], [0.627, 1.647, 20.567], [9.246, 5.374, 23.171], [2.245, 5.38, 23.176], [3.918, 6.737, 20.52], [5.825, 0.312, 21.07], [5.749, 3.94, 24.71], [3.998, 2.162, 16.573], [2.241, 0.293, 21.058], [5.744, 6.746, 24.638], [0.497, 1.545, 22.704], [7.496, 2.791, 24.288], [2.1, 5.574, 21.027], [9.238, 0.739, 20.947], [9.244, 9.183, 24.697], [9.396, 8.331, 20.725], [9.185, 4.785, 18.958], [9.247, 0.13, 23.18], [7.618, 8.419, 19.068], [7.494, 6.786, 22.683], [2.003, 4.343, 19.183], [2.71, 0.933, 16.09], [0.521, 5.698, 15.95], [4.343, 4.292, 15.747], [9.003, 6.444, 17.395], [10.414, 9.74, 13.146], [7.816, 3.052, 16.063], [5.518, 9.775, 12.789], [3.891, 10.304, 15.065], [9.417, 3.701, 17.269], [7.667, 1.241, 15.987], [5.207, 5.826, 17.44], [2.29, 8.118, 20.737], [6.451, 3.502, 14.86], [0.588, 8.249, 18.754], [9.436, 3.203, 14.901], [0.948, 1.847, 16.374], [0.015, 7.355, 17.031], [4.068, 10.491, 19.165], [2.608, 8.482, 14.385], [5.781, 1.071, 14.134], [0.521, 3.797, 15.886], [9.849, 0.181, 15.108], [0.548, 5.825, 18.863], [3.889, 2.498, 13.644]]}, "structure_after_r2SCAN": {"cell_angstrom": [10.5, 10.5, 30.0], "elements": "O O Si Si Si Si O Si O O O Si O O O O O O O O Si Si Si Si O O O O O O O Si O O O O O O Si O Si O O O Si Si Si Si O O Si Si Si O O O Si O O O O O O Si Si Si O O O O O O Hf O O O Hf O Hf O O Hf Hf O Hf O O O O Hf O Hf Hf O O O O O O O O O O O O O O O O Hf O O Hf Hf O Hf O O O O Hf Hf Hf O Hf Hf Hf Hf O O O O O O Hf O O O O Hf Hf O O Hf Ta O La O O Ta O O O O O O O O O O Ta O La La Ta La O O", "tags": "010000111110011101010010010000100010011011011011111011111011000100110000112111222221222122211122112221212111111212222112121212211211222112112121111111111111111111111111", "positions_angstrom": [[1.488, 1.186, 7.089], [3.331, 1.357, 9.97], [5.208, 3.607, 6.434], [2.001, 6.512, 8.654], [0.108, 1.765, 7.784], [2.524, 10.424, 6.864], [2.195, 4.329, 17.003], [8.326, 1.673, 11.885], [1.688, 3.719, 14.103], [1.86, 1.059, 14.104], [6.919, 2.567, 12.106], [10.142, 4.735, 8.084], [2.964, 9.984, 8.382], [9.697, 8.959, 10.534], [4.71, 9.568, 10.29], [8.305, 0.905, 13.276], [0.076, 7.246, 5.29], [1.785, 2.292, 11.763], [6.92, 10.474, 6.302], [2.35, 10.216, 17.014], [5.449, 0.636, 6.636], [6.545, 5.991, 6.575], [4.469, 5.912, 11.582], [3.738, 6.014, 6.298], [5.057, 3.62, 8.05], [6.63, 3.968, 10.13], [7.717, 6.801, 5.819], [5.443, 2.107, 5.957], [2.614, 6.814, 5.466], [1.752, 9.341, 5.932], [2.14, 6.99, 10.147], [5.653, 4.68, 9.113], [9.348, 0.839, 7.275], [1.266, 7.563, 7.658], [7.106, 8.723, 10.891], [9.539, 5.99, 7.263], [3.376, 6.123, 7.883], [2.946, 5.828, 12.236], [9.534, 4.369, 11.091], [9.103, 8.836, 6.405], [5.599, 8.908, 11.471], [0.597, 1.696, 9.376], [10.342, 3.314, 7.304], [9.49, 2.785, 11.529], [6.804, 4.148, 11.734], [9.23, 7.217, 6.219], [1.764, 1.274, 10.484], [0.356, 9.249, 11.652], [4.509, 5.373, 10.062], [9.316, 4.472, 9.475], [2.344, 2.427, 13.295], [4.172, 0.146, 9.261], [1.549, 6.377, 11.536], [8.214, 4.956, 11.881], [0.367, 5.263, 11.498], [3.772, 7.308, 15.619], [4.531, 7.544, 17.041], [7.96, 9.428, 8.499], [1.482, 10.23, 10.959], [8.196, 0.656, 10.599], [6.523, 4.466, 6.008], [3.907, 4.44, 5.87], [3.986, 0.092, 6.116], [8.238, 9.586, 10.119], [1.427, 7.761, 6.042], [8.323, 10.082, 7.073], [5.537, 4.958, 12.388], [0.816, 8.507, 15.327], [5.176, 6.732, 6.108], [1.083, 5.178, 8.694], [6.45, 5.825, 8.226], [5.37, 0.556, 8.255], [7.447, 1.956, 20.299], [9.521, 9.407, 16.927], [7.566, 4.565, 22.648], [3.508, 7.838, 18.346], [5.991, 9.787, 18.788], [9.369, 6.024, 20.722], [7.567, 8.346, 24.027], [0.571, 7.099, 22.446], [4.066, 4.571, 22.658], [5.817, 5.682, 22.932], [4.064, 8.349, 24.033], [6.625, 3.862, 17.207], [5.817, 0.438, 22.94], [0.566, 4.57, 22.658], [9.316, 1.8, 24.42], [5.562, 2.971, 19.882], [2.315, 1.805, 24.427], [4.066, 3.101, 24.051], [5.816, 1.802, 24.418], [0.573, 7.329, 20.354], [7.553, 7.392, 20.361], [2.577, 2.844, 19.783], [2.316, 9.497, 24.464], [2.316, 4.25, 24.471], [4.0, 5.238, 19.215], [7.568, 0.703, 18.73], [9.313, 4.245, 24.469], [0.569, 9.824, 22.648], [4.059, 1.852, 22.464], [5.495, 8.857, 17.115], [2.315, 7.055, 24.411], [4.925, 7.44, 11.765], [7.565, 1.847, 22.462], [7.971, 3.7, 19.593], [0.234, 3.71, 19.555], [5.846, 5.931, 20.824], [7.494, 6.086, 18.907], [5.999, 4.76, 18.904], [0.616, 0.565, 18.907], [4.054, 7.1, 22.447], [9.316, 9.905, 18.865], [0.568, 8.347, 24.032], [5.818, 9.493, 24.459], [2.316, 0.443, 22.945], [7.566, 9.82, 22.641], [5.594, 8.365, 20.18], [1.078, 7.802, 12.179], [4.065, 9.824, 22.648], [2.298, 9.78, 19.0], [0.566, 3.1, 24.052], [4.12, 1.689, 20.358], [9.318, 7.05, 24.4], [0.694, 1.935, 20.326], [9.316, 5.681, 22.932], [2.316, 5.687, 22.936], [3.985, 7.024, 20.283], [5.89, 0.596, 20.83], [5.819, 4.247, 24.47], [4.119, 2.359, 16.457], [2.308, 0.586, 20.829], [5.814, 7.053, 24.398], [0.568, 1.852, 22.465], [7.566, 3.098, 24.048], [2.157, 5.858, 20.788], [9.304, 1.021, 20.722], [9.315, 9.49, 24.457], [9.458, 8.608, 20.513], [9.262, 5.052, 18.732], [9.318, 0.437, 22.941], [7.677, 8.706, 18.849], [7.565, 7.094, 22.444], [2.09, 4.618, 18.948], [2.799, 1.163, 15.956], [0.572, 5.891, 15.752], [4.526, 4.474, 15.59], [9.054, 6.698, 17.142], [10.427, 9.869, 13.02], [7.913, 3.252, 15.864], [5.472, 9.766, 12.792], [3.992, 10.513, 14.975], [9.495, 3.932, 17.068], [7.735, 1.446, 15.888], [5.287, 6.108, 17.256], [2.363, 8.397, 20.532], [6.567, 3.635, 14.618], [0.649, 8.525, 18.566], [9.517, 3.342, 14.716], [1.06, 2.089, 16.242], [0.098, 7.563, 16.85], [4.125, 10.772, 18.929], [2.736, 8.744, 14.177], [5.864, 1.149, 14.072], [0.606, 4.005, 15.705], [9.937, 0.351, 14.987], [0.633, 6.118, 18.587], [3.928, 2.598, 13.554]]}, "run_times": ["melt and quench of 2 cells with the learned potential PET-MAD, 64 runs (168 atoms): 2,310 to 6,753 s each on 4 vCPUs (AMD EPYC, Intel Xeon).", "r²SCAN relaxation, 128 runs (168 atoms): 128 to 709 s each on 16 vCPUs (AMD EPYC, Intel Xeon).", "HSE06 single point, 4 runs (168 atoms): 451 to 754 s each on 16 vCPUs (AMD EPYC)."]}